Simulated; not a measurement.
{"material": "amorphous Hf₂Sc₂O₇ on GaP", "family": "amorphous insulators on silicon, germanium and other cubic channels", "design": {"channel": "GaP", "host": "Hf", "guest": "Sc", "share": 0.5, "nitrogen": 0}, "what": "one periodic stack of amorphous Hf₂Sc₂O₇ and GaP(001), with two interfaces", "formula": "Ga48Hf22Sc22O89P40", "method": "A stack is periodic, with two abrupt interfaces on GaP(001), and has no native oxide, interlayer, hydrogen or fixed charge. Both of the channel's faces end in Ga. The insulator has just enough extra anions to take the electrons of the faces' cut bonds. The insulator was melted and quenched between the faces by the learned potential PET-MAD, with every mass set to 25 u, under restraints that keep the channel whole, its back bonds free of anions, the anions apart and the film unpolarised. Then r²SCAN relaxed it for up to about eight steps at one k-point, with the channel's inner planes held, and lined up the two sides by the potentials at their atoms. The insulator's edges are medians over 6 cells of the glass alone, which PET-MAD quenched and r²SCAN relaxed. They are from PBE0 with 1/ε∞ of exact exchange, in one snapshot of PET-MAD's zero-point and 300 K vibrations. The channel's edges are HSE06's at r²SCAN's lattice, with the valence edge raised as spin–orbit coupling raises r²SCAN's. The code is our DFT code, but for the channel's lattice and spin–orbit shift and the glass's ε∞, which are VASP's.", "check_against_measurements": {"summary": "This method failed its check, against internal photoemission from one group on 12 channels and photoemission from seven groups on silicon. Between channels, a change in the insulator's conduction edge over the channel's valence edge was 0.68 eV off (root mean square), where 0.5 was allowed and predicting no change gives 0.70. A change of insulator was 0.69 eV off for electrons, against 0.64, and 0.87 for holes, against 0.92. Without silica, both were about twice as far off as predicting no change. Against internal photoemission, the conduction edges of insulators other than silica lay 0.5 eV too low on silicon, on average, and 0.5 eV too high on germanium. Barriers for holes were 0.7 eV too high on average, and Al₂O₃'s and HfO₂'s on silicon 0.9 to 2.3 eV too high. Nine of the alloy channels weren't compared, SiGe among them. The channel's gap, which the barrier for electrons subtracts, is unchecked, as are the density, the permittivity and the bonds.", "properties": {}}, "caveats": ["The potential feels no long-range field, and it sets where the ions near the interface end up, and so the interface's dipole. Melting eight pairs again in r²SCAN moved their mean barriers by up to 0.7 eV, and the standard errors leave that out.", "A stack has a gap if r²SCAN gives it over 0.3 eV at its one k-point. The others are averaged in, and the mean is unsound if they are the majority.", "By our own rule, a cell is partly crystallised if its cations' strongest Bragg peak is over half a perfect crystal's. Glassy ones have 0.15 to 0.4 of it, and some lie between.", "The hybrid's gaps of these glasses can miss those of real films by about 2 eV either way. Silica's is 9.9 eV against a measured 8.9 (Afanas'ev and Stesmans, 2000)."], "this_stack": {"electron_barrier_ev": 1.367, "hole_barrier_ev": 2.475, "r2scan_gap_at_one_k_point_ev": 2.339}, "mean_of_all_stacks": {"electron_barrier_ev": 1.483, "hole_barrier_ev": 2.359, "percent_with_a_gap": 100.0}, "partly_crystallised": false, "strongest_bragg_peak_of_the_cations": 0.291, "mean_atom_of_the_channel_faces": {"bonds_to_insulator_anions": 2.125, "bonds_to_insulator_cations": 0.188, "bonds_along_the_face": 0.0, "share_with_under_four_bonds": 0.0}, "largest_force_left_ev_angstrom": 0.123, "quench_ps": 14.1, "structure_from_learned_potential": {"lattice_angstrom": [[10.9, 0.0, 0.0], [0.0, 10.9, 0.0], [0.0, 0.0, 29.505]], "sites_fractional": [["Ga", 0.0243, 0.0115, 0.4664], ["Ga", 0.2479, 0.2185, 0.4608], ["Ga", 0.9758, 0.4596, 0.4633], ["Ga", 0.257, 0.7832, 0.4621], ["Ga", 0.4878, 0.9787, 0.4634], ["Ga", 0.7429, 0.2625, 0.4693], ["Ga", 0.5086, 0.5209, 0.4597], ["Ga", 0.7479, 0.7138, 0.4626], ["P", 0.1297, 0.3651, 0.4194], ["P", 0.3834, 0.1147, 0.4142], ["P", 0.1241, 0.8828, 0.4136], ["P", 0.3711, 0.6367, 0.417], ["P", 0.6206, 0.3757, 0.4163], ["P", 0.8698, 0.1232, 0.4233], ["P", 0.6324, 0.8648, 0.4206], ["P", 0.8822, 0.6107, 0.415], ["Ga", 0.9956, 0.2445, 0.3722], ["Ga", 0.252, 0.0003, 0.3675], ["Ga", 0.0003, 0.7486, 0.3697], ["Ga", 0.2489, 0.5002, 0.3717], ["Ga", 0.5011, 0.2502, 0.3694], ["Ga", 0.7519, 0.9992, 0.373], ["Ga", 0.5027, 0.7519, 0.37], ["Ga", 0.747, 0.4968, 0.3688], ["P", 0.125, 0.125, 0.3232], ["P", 0.375, 0.375, 0.3232], ["P", 0.125, 0.625, 0.3232], ["P", 0.375, 0.875, 0.3232], ["P", 0.625, 0.125, 0.3232], ["P", 0.875, 0.375, 0.3232], ["P", 0.625, 0.625, 0.3232], ["P", 0.875, 0.875, 0.3232], ["Ga", 0.0, 0.0, 0.2771], ["Ga", 0.25, 0.25, 0.2771], ["Ga", 0.0, 0.5, 0.2771], ["Ga", 0.25, 0.75, 0.2771], ["Ga", 0.5, 0.0, 0.2771], ["Ga", 0.75, 0.25, 0.2771], ["Ga", 0.5, 0.5, 0.2771], ["Ga", 0.75, 0.75, 0.2771], ["P", 0.125, 0.375, 0.2309], ["P", 0.375, 0.125, 0.2309], ["P", 0.125, 0.875, 0.2309], ["P", 0.375, 0.625, 0.2309], ["P", 0.625, 0.375, 0.2309], ["P", 0.875, 0.125, 0.2309], ["P", 0.625, 0.875, 0.2309], ["P", 0.875, 0.625, 0.2309], ["Ga", 0.0, 0.25, 0.1847], ["Ga", 0.25, 0.0, 0.1847], ["Ga", 0.0, 0.75, 0.1847], ["Ga", 0.25, 0.5, 0.1847], ["Ga", 0.5, 0.25, 0.1847], ["Ga", 0.75, 0.0, 0.1847], ["Ga", 0.5, 0.75, 0.1847], ["Ga", 0.75, 0.5, 0.1847], ["P", 0.125, 0.125, 0.1385], ["P", 0.375, 0.375, 0.1385], ["P", 0.125, 0.625, 0.1385], ["P", 0.375, 0.875, 0.1385], ["P", 0.625, 0.125, 0.1385], ["P", 0.875, 0.375, 0.1385], ["P", 0.625, 0.625, 0.1385], ["P", 0.875, 0.875, 0.1385], ["Ga", 0.0032, 0.9992, 0.0893], ["Ga", 0.2444, 0.2518, 0.0898], ["Ga", 0.0077, 0.4938, 0.0922], ["Ga", 0.2517, 0.7497, 0.0913], ["Ga", 0.4936, 0.0057, 0.0928], ["Ga", 0.7525, 0.252, 0.0908], ["Ga", 0.503, 0.5001, 0.0905], ["Ga", 0.7532, 0.7498, 0.0923], ["P", 0.1343, 0.386, 0.0413], ["P", 0.3671, 0.1218, 0.0435], ["P", 0.1446, 0.8845, 0.0435], ["P", 0.3801, 0.6252, 0.0439], ["P", 0.6417, 0.3885, 0.0408], ["P", 0.8743, 0.1295, 0.0414], ["P", 0.6288, 0.8853, 0.049], ["P", 0.8896, 0.6293, 0.0469], ["Ga", 0.0068, 0.2595, 0.997], ["Ga", 0.2963, 0.9717, 0.9816], ["Ga", 0.0287, 0.7494, 0.0015], ["Ga", 0.2613, 0.5441, 0.9825], ["Ga", 0.5042, 0.2526, 0.0074], ["Ga", 0.7168, 0.027, 0.9985], ["Ga", 0.509, 0.7622, 0.0042], ["Ga", 0.8049, 0.492, 0.993], ["Sc", 0.2008, 0.4337, 0.6154], ["Hf", 0.3689, 0.9439, 0.8313], ["O", 0.5037, 0.7346, 0.5484], ["O", 0.2889, 0.8114, 0.5958], ["O", 0.512, 0.3339, 0.8601], ["O", 0.8208, 0.974, 0.7022], ["O", 0.0517, 0.9739, 0.6724], ["O", 0.2733, 0.2539, 0.8601], ["O", 0.012, 0.5243, 0.5185], ["O", 0.5101, 0.8655, 0.868], ["O", 0.6901, 0.4731, 0.6711], ["O", 0.93, 0.1345, 0.8771], ["O", 0.6497, 0.9452, 0.7905], ["O", 0.6958, 0.1849, 0.8957], ["O", 0.8338, 0.7415, 0.6813], ["O", 0.478, 0.4212, 0.7775], ["O", 0.8369, 0.0959, 0.7832], ["O", 0.0863, 0.3264, 0.5796], ["Sc", 0.6174, 0.7798, 0.8225], ["Sc", 0.3499, 0.6398, 0.5463], ["Sc", 0.2072, 0.1852, 0.5597], ["O", 0.2858, 0.765, 0.8625], ["Hf", 0.9445, 0.9724, 0.568], ["O", 0.965, 0.8165, 0.9484], ["Hf", 0.1716, 0.1216, 0.7421], ["O", 0.3402, 0.2466, 0.5127], ["O", 0.348, 0.5648, 0.6083], ["O", 0.3851, 0.6303, 0.6886], ["O", 0.7658, 0.7575, 0.8638], ["O", 0.0205, 0.2071, 0.7133], ["Hf", 0.2441, 0.6942, 0.6472], ["O", 0.2689, 0.1249, 0.6819], ["Hf", 0.0695, 0.5595, 0.7315], ["O", 0.5662, 0.2295, 0.6011], ["Sc", 0.3428, 0.63, 0.8181], ["Sc", 0.7098, 0.8687, 0.6487], ["Hf", 0.0158, 0.6989, 0.538], ["O", 0.2585, 0.4914, 0.8486], ["O", 0.9828, 0.9028, 0.8684], ["Sc", 0.9733, 0.8579, 0.7157], ["O", 0.0862, 0.7133, 0.6866], ["O", 0.596, 0.6633, 0.7085], ["O", 0.1282, 0.6479, 0.963], ["Hf", 0.7685, 0.5909, 0.723], ["O", 0.0172, 0.4217, 0.7754], ["O", 0.7618, 0.4239, 0.7579], ["O", 0.3419, 0.0604, 0.5946], ["Hf", 0.8442, 0.2983, 0.8849], ["O", 0.5808, 0.48, 0.5834], ["O", 0.7033, 0.626, 0.7906], ["Sc", 0.4608, 0.7266, 0.9101], ["O", 0.0756, 0.9671, 0.7626], ["O", 0.3347, 0.0718, 0.7804], ["O", 0.4194, 0.7991, 0.7836], ["O", 0.3628, 0.8886, 0.4928], ["Hf", 0.4429, 0.9118, 0.564], ["O", 0.0118, 0.8842, 0.5109], ["Hf", 0.6802, 0.6286, 0.5589], ["O", 0.3585, 0.0851, 0.9343], ["O", 0.0661, 0.1965, 0.7998], ["Sc", 0.358, 0.4216, 0.9011], ["O", 0.2019, 0.9894, 0.8555], ["Sc", 0.9923, 0.0338, 0.82], ["Sc", 0.6769, 0.0946, 0.5636], ["Hf", 0.8892, 0.2746, 0.7606], ["O", 0.3933, 0.8382, 0.9661], ["O", 0.2674, 0.3005, 0.7648], ["O", 0.1906, 0.428, 0.9399], ["Sc", 0.4173, 0.1955, 0.6462], ["O", 0.8447, 0.5499, 0.5855], ["O", 0.0289, 0.6451, 0.8739], ["Hf", 0.6452, 0.4497, 0.814], ["O", 0.7737, 0.2848, 0.8224], ["O", 0.8181, 0.7242, 0.5203], ["O", 0.1327, 0.1244, 0.4941], ["O", 0.4808, 0.096, 0.8508], ["Hf", 0.4231, 0.2402, 0.8047], ["O", 0.5707, 0.1567, 0.6835], ["Hf", 0.1476, 0.3614, 0.8213], ["O", 0.9572, 0.7946, 0.5933], ["Sc", 0.2171, 0.9828, 0.6398], ["O", 0.8331, 0.0717, 0.53], ["O", 0.3793, 0.5766, 0.9358], ["O", 0.5815, 0.9138, 0.6984], ["Sc", 0.6849, 0.1069, 0.8289], ["O", 0.3084, 0.8523, 0.6824], ["O", 0.195, 0.698, 0.5116], ["Hf", 0.0283, 0.5151, 0.9224], ["O", 0.8585, 0.5917, 0.9452], ["Hf", 0.1222, 0.812, 0.8941], ["O", 0.0631, 0.1561, 0.9527], ["O", 0.6289, 0.2549, 0.5167], ["Hf", 0.5326, 0.5552, 0.6494], ["O", 0.6441, 0.6994, 0.6201], ["O", 0.0172, 0.3808, 0.8725], ["O", 0.4207, 0.4863, 0.5131], ["Hf", 0.681, 0.295, 0.6543], ["O", 0.9367, 0.6708, 0.764], ["O", 0.5869, 0.9468, 0.6015], ["Sc", 0.9399, 0.6404, 0.6376], ["O", 0.2397, 0.5721, 0.7633], ["O", 0.1603, 0.9457, 0.9396], ["O", 0.8668, 0.3547, 0.4956], ["Hf", 0.671, 0.0579, 0.7316], ["Hf", 0.5169, 0.1793, 0.9131], ["O", 0.9266, 0.5166, 0.6898], ["O", 0.7789, 0.957, 0.9467], ["Hf", 0.4809, 0.3322, 0.5486], ["Sc", 0.3469, 0.4474, 0.7256], ["O", 0.1892, 0.4763, 0.6816], ["O", 0.6406, 0.5965, 0.4883], ["O", 0.7833, 0.4835, 0.862], ["O", 0.4521, 0.319, 0.9506], ["O", 0.5102, 0.6154, 0.8482], ["Sc", 0.2013, 0.123, 0.9053], ["O", 0.4588, 0.3867, 0.6723], ["O", 0.61, 0.7196, 0.954], ["O", 0.3301, 0.3069, 0.5965], ["O", 0.8234, 0.2673, 0.6127], ["O", 0.587, 0.1829, 0.7778], ["Sc", 0.9152, 0.3832, 0.5638], ["Sc", 0.7816, 0.7661, 0.931], ["Sc", 0.869, 0.6333, 0.8321], ["O", 0.5947, 0.1294, 0.9758], ["O", 0.7858, 0.2142, 0.7047], ["O", 0.8137, 0.0063, 0.6158], ["O", 0.9032, 0.3681, 0.9579], ["O", 0.109, 0.6068, 0.6013], ["Sc", 0.9522, 0.0063, 0.9303], ["Hf", 0.4569, 0.7921, 0.7173], ["O", 0.5454, 0.019, 0.5202], ["Sc", 0.9189, 0.1088, 0.6657], ["O", 0.0886, 0.0633, 0.5913]]}, "structure_after_r2scan": {"lattice_angstrom": [[10.9, 0.0, 0.0], [0.0, 10.9, 0.0], [0.0, 0.0, 29.505]], "sites_fractional": [["Ga", 0.0239, 0.0116, 0.4652], ["Ga", 0.2437, 0.2204, 0.4606], ["Ga", 0.9698, 0.4615, 0.4644], ["Ga", 0.2544, 0.7812, 0.4614], ["Ga", 0.4827, 0.9799, 0.4636], ["Ga", 0.743, 0.2535, 0.4727], ["Ga", 0.507, 0.5197, 0.4599], ["Ga", 0.7428, 0.7172, 0.4637], ["P", 0.1257, 0.368, 0.4201], ["P", 0.3803, 0.1166, 0.4143], ["P", 0.1228, 0.8817, 0.4131], ["P", 0.3703, 0.6358, 0.4168], ["P", 0.6214, 0.3727, 0.4181], ["P", 0.869, 0.1224, 0.4232], ["P", 0.6287, 0.867, 0.4209], ["P", 0.8778, 0.6126, 0.416], ["Ga", 0.9953, 0.2454, 0.3724], ["Ga", 0.2516, 0.0, 0.3675], ["Ga", 0.9983, 0.747, 0.3698], ["Ga", 0.2478, 0.4998, 0.3717], ["Ga", 0.5012, 0.2508, 0.3697], ["Ga", 0.7508, 0.9988, 0.3727], ["Ga", 0.5018, 0.7516, 0.3701], ["Ga", 0.7452, 0.4955, 0.3696], ["P", 0.125, 0.125, 0.3232], ["P", 0.375, 0.375, 0.3232], ["P", 0.125, 0.625, 0.3232], ["P", 0.375, 0.875, 0.3232], ["P", 0.625, 0.125, 0.3232], ["P", 0.875, 0.375, 0.3232], ["P", 0.625, 0.625, 0.3232], ["P", 0.875, 0.875, 0.3232], ["Ga", 0.0, 0.0, 0.2771], ["Ga", 0.25, 0.25, 0.2771], ["Ga", 0.0, 0.5, 0.2771], ["Ga", 0.25, 0.75, 0.2771], ["Ga", 0.5, 0.0, 0.2771], ["Ga", 0.75, 0.25, 0.2771], ["Ga", 0.5, 0.5, 0.2771], ["Ga", 0.75, 0.75, 0.2771], ["P", 0.125, 0.375, 0.2309], ["P", 0.375, 0.125, 0.2309], ["P", 0.125, 0.875, 0.2309], ["P", 0.375, 0.625, 0.2309], ["P", 0.625, 0.375, 0.2309], ["P", 0.875, 0.125, 0.2309], ["P", 0.625, 0.875, 0.2309], ["P", 0.875, 0.625, 0.2309], ["Ga", 0.0, 0.25, 0.1847], ["Ga", 0.25, 0.0, 0.1847], ["Ga", 0.0, 0.75, 0.1847], ["Ga", 0.25, 0.5, 0.1847], ["Ga", 0.5, 0.25, 0.1847], ["Ga", 0.75, 0.0, 0.1847], ["Ga", 0.5, 0.75, 0.1847], ["Ga", 0.75, 0.5, 0.1847], ["P", 0.125, 0.125, 0.1385], ["P", 0.375, 0.375, 0.1385], ["P", 0.125, 0.625, 0.1385], ["P", 0.375, 0.875, 0.1385], ["P", 0.625, 0.125, 0.1385], ["P", 0.875, 0.375, 0.1385], ["P", 0.625, 0.625, 0.1385], ["P", 0.875, 0.875, 0.1385], ["Ga", 0.001, 0.0004, 0.0893], ["Ga", 0.2441, 0.2515, 0.0903], ["Ga", 0.0057, 0.4963, 0.0919], ["Ga", 0.2505, 0.7501, 0.0913], ["Ga", 0.4924, 0.0063, 0.0929], ["Ga", 0.7503, 0.2528, 0.0907], ["Ga", 0.5008, 0.5016, 0.0907], ["Ga", 0.7506, 0.7505, 0.0926], ["P", 0.1309, 0.3834, 0.041], ["P", 0.3624, 0.1194, 0.044], ["P", 0.1395, 0.8834, 0.0432], ["P", 0.3743, 0.6227, 0.0439], ["P", 0.6367, 0.3878, 0.0409], ["P", 0.8689, 0.1282, 0.0413], ["P", 0.6239, 0.8834, 0.0487], ["P", 0.8833, 0.6288, 0.047], ["Ga", 0.9992, 0.2588, 0.9963], ["Ga", 0.284, 0.9683, 0.9822], ["Ga", 0.0191, 0.7492, 0.0015], ["Ga", 0.2472, 0.5336, 0.9847], ["Ga", 0.4961, 0.2531, 0.0083], ["Ga", 0.7081, 0.0274, 0.9984], ["Ga", 0.5003, 0.761, 0.0042], ["Ga", 0.7957, 0.4915, 0.9939], ["Sc", 0.1893, 0.438, 0.6153], ["Hf", 0.3589, 0.9438, 0.8309], ["O", 0.4952, 0.7389, 0.5496], ["O", 0.2783, 0.8134, 0.5951], ["O", 0.4956, 0.3354, 0.8603], ["O", 0.8051, 0.9825, 0.701], ["O", 0.0369, 0.9844, 0.6719], ["O", 0.2575, 0.2526, 0.8602], ["O", 0.9987, 0.5301, 0.5198], ["O", 0.4963, 0.8643, 0.869], ["O", 0.678, 0.4792, 0.6721], ["O", 0.9119, 0.1356, 0.8771], ["O", 0.6328, 0.9519, 0.7922], ["O", 0.6807, 0.1904, 0.896], ["O", 0.8202, 0.7482, 0.6816], ["O", 0.4587, 0.4283, 0.7782], ["O", 0.8187, 0.0991, 0.7823], ["O", 0.0749, 0.3308, 0.5794], ["Sc", 0.6071, 0.7848, 0.8236], ["Sc", 0.3426, 0.6429, 0.5458], ["Sc", 0.1963, 0.1889, 0.5594], ["O", 0.2756, 0.7615, 0.862], ["Hf", 0.9315, 0.9775, 0.5665], ["O", 0.9548, 0.8144, 0.948], ["Hf", 0.1558, 0.1256, 0.7421], ["O", 0.3327, 0.2492, 0.5133], ["O", 0.3353, 0.5685, 0.6078], ["O", 0.3718, 0.6345, 0.6881], ["O", 0.7555, 0.7601, 0.8642], ["O", 0.0036, 0.2113, 0.714], ["Hf", 0.2311, 0.6984, 0.6468], ["O", 0.254, 0.1287, 0.682], ["Hf", 0.0556, 0.5642, 0.7317], ["O", 0.5537, 0.2326, 0.6019], ["Sc", 0.3331, 0.6268, 0.8173], ["Sc", 0.6955, 0.8756, 0.6493], ["Hf", 0.0093, 0.7046, 0.5384], ["O", 0.2462, 0.4901, 0.8479], ["O", 0.9702, 0.9064, 0.8675], ["Sc", 0.96, 0.866, 0.7138], ["O", 0.073, 0.7186, 0.6864], ["O", 0.5827, 0.6681, 0.709], ["O", 0.1129, 0.637, 0.9668], ["Hf", 0.755, 0.5962, 0.7236], ["O", 0.0042, 0.4248, 0.7754], ["O", 0.746, 0.4309, 0.7596], ["O", 0.3279, 0.0643, 0.5949], ["Hf", 0.8303, 0.3013, 0.8854], ["O", 0.5701, 0.4846, 0.5846], ["O", 0.69, 0.6332, 0.791], ["Sc", 0.4455, 0.7243, 0.911], ["O", 0.0584, 0.971, 0.7623], ["O", 0.3192, 0.0737, 0.7809], ["O", 0.4093, 0.8, 0.7835], ["O", 0.3574, 0.8888, 0.4927], ["Hf", 0.4311, 0.9154, 0.5638], ["O", 0.0029, 0.8887, 0.5105], ["Hf", 0.6698, 0.6332, 0.5596], ["O", 0.3452, 0.0842, 0.9357], ["O", 0.0515, 0.1971, 0.8004], ["Sc", 0.3417, 0.4201, 0.9018], ["O", 0.1927, 0.9847, 0.8559], ["Sc", 0.9711, 0.0378, 0.819], ["Sc", 0.6649, 0.0987, 0.5652], ["Hf", 0.872, 0.2813, 0.7613], ["O", 0.3831, 0.8365, 0.9666], ["O", 0.2518, 0.3021, 0.7645], ["O", 0.1762, 0.4222, 0.939], ["Sc", 0.4035, 0.1963, 0.6458], ["O", 0.8312, 0.5525, 0.587], ["O", 0.0169, 0.6464, 0.8745], ["Hf", 0.6251, 0.46, 0.816], ["O", 0.764, 0.2865, 0.8228], ["O", 0.8096, 0.7309, 0.5221], ["O", 0.1289, 0.1256, 0.4936], ["O", 0.4669, 0.0972, 0.8514], ["Hf", 0.407, 0.2428, 0.8053], ["O", 0.556, 0.1597, 0.684], ["Hf", 0.1319, 0.3616, 0.8219], ["O", 0.9493, 0.8011, 0.5937], ["Sc", 0.2019, 0.9872, 0.6395], ["O", 0.8196, 0.0817, 0.5294], ["O", 0.3619, 0.5743, 0.9368], ["O", 0.5678, 0.9174, 0.7001], ["Sc", 0.6694, 0.1151, 0.8296], ["O", 0.2939, 0.8566, 0.682], ["O", 0.1872, 0.6993, 0.5111], ["Hf", 0.0159, 0.5164, 0.9233], ["O", 0.8445, 0.5905, 0.9453], ["Hf", 0.1108, 0.8154, 0.8917], ["O", 0.051, 0.1526, 0.952], ["O", 0.6227, 0.2598, 0.5186], ["Hf", 0.5212, 0.5613, 0.6496], ["O", 0.6319, 0.7051, 0.6209], ["O", 0.0022, 0.3833, 0.8721], ["O", 0.4157, 0.4893, 0.5132], ["Hf", 0.6633, 0.3015, 0.6557], ["O", 0.9241, 0.6728, 0.7648], ["O", 0.571, 0.9526, 0.603], ["Sc", 0.9268, 0.6461, 0.6378], ["O", 0.2268, 0.5768, 0.7623], ["O", 0.1493, 0.9414, 0.9394], ["O", 0.864, 0.3532, 0.4968], ["Hf", 0.6559, 0.0628, 0.7326], ["Hf", 0.503, 0.1788, 0.9145], ["O", 0.9136, 0.5219, 0.6901], ["O", 0.7674, 0.9558, 0.9465], ["Hf", 0.4718, 0.3354, 0.5489], ["Sc", 0.3321, 0.4494, 0.7252], ["O", 0.1758, 0.4801, 0.6813], ["O", 0.6348, 0.6003, 0.4892], ["O", 0.7665, 0.4864, 0.8624], ["O", 0.4393, 0.3186, 0.9516], ["O", 0.502, 0.6121, 0.8478], ["Sc", 0.1895, 0.1201, 0.9053], ["O", 0.4497, 0.3901, 0.6724], ["O", 0.5977, 0.7175, 0.9534], ["O", 0.3185, 0.3105, 0.5968], ["O", 0.8108, 0.2688, 0.6161], ["O", 0.5709, 0.1893, 0.7782], ["Sc", 0.9039, 0.3877, 0.5646], ["Sc", 0.7697, 0.7644, 0.9316], ["Sc", 0.8564, 0.634, 0.8324], ["O", 0.585, 0.1292, 0.976], ["O", 0.7687, 0.2222, 0.706], ["O", 0.8005, 0.0088, 0.6145], ["O", 0.8939, 0.3685, 0.9586], ["O", 0.096, 0.6108, 0.6015], ["Sc", 0.9393, 0.0051, 0.9297], ["Hf", 0.4423, 0.7954, 0.7172], ["O", 0.5363, 0.0225, 0.521], ["Sc", 0.9005, 0.1205, 0.665], ["O", 0.0754, 0.0672, 0.59]]}, "definitions": "The barrier for holes is the channel's valence edge less the insulator's, and that for electrons is the insulator's conduction edge less the channel's. By our own rule, the glass's valence edge passes over one filled level for every 20 anions, which in oxides usually puts it 0.2 to 0.7 eV under the highest, and with nitrogen can put it further. Its conduction edge passes over up to as many empty levels that are spread over fewer than ten atoms.", "run_times": ["r²SCAN and HSE06 on the channel's crystal in our DFT code (8 atoms): 15 s on 16 vCPUs (AMD EPYC).", "melt, quench and vibrations of the glass with PET-MAD, 6 runs (99 atoms): 1,914 to 2,050 s each on 4 vCPUs (AMD EPYC).", "r²SCAN relaxation of the glass in our DFT code, 6 runs (99 atoms): 105 to 473 s each on 16 vCPUs (AMD EPYC, Intel Xeon).", "levels of the glass in our DFT code, once with HSE06 and twice with dielectric-dependent PBE0, 6 runs (99 atoms): 345 to 867 s each on 16 vCPUs (AMD EPYC, Intel Xeon).", "melt and quench of the insulator on the channel with PET-MAD, 10 runs (221 atoms): 519 to 1,224 s each on 16 vCPUs (AMD EPYC, Intel Xeon).", "r²SCAN relaxation of the stack in our DFT code, 10 runs (221 atoms): 170 to 660 s each on 16 vCPUs (AMD EPYC, Intel Xeon)."]}